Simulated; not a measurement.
{"formula": "SrMg4Au", "space_group": "Pmma", "property": "orbital make-up of the electronic states", "method": {"name": "r²SCAN, with Löwdin's projections of the states", "program": "our DFT code", "known_error": "In our tests on 61 crystals, our DFT code and VASP agreed within 0.05 eV on a centre and 1 point on a share nine times in ten, but another choice of orbitals often changes a share by 10 to 60% of itself, and typically moves a centre by 0.1 eV, or by 0.3 for an early metal's d and 0.7 for a metal's p."}, "notes": ["Our DFT code projects the states on free atoms' orbitals, made orthogonal by Löwdin's method, and our own script averages over energy, so counts and shares are approximate.", "A shell's centre is the mean energy of the middle 80% of its filled states, over all its element's atoms, and its marks are the means around their 10% and 90% points. Its count includes its share of the bonds, so a formally empty shell has one too.", "Energies are from the Fermi level, and states are counted down to −12 eV. A shell may have gaps between its marks, so its centre is a mean and needn't be a level. Weight in a distant band can pull a mark far out, and the centre too.", "Densities of states are of both spins, and are converged to about 5%, except beside narrow peaks and in dips. Those at the Fermi level are averaged over about 0.1 eV, so beside a steep edge they take in its tail.", "The empty d shell of Sr is projected on for the shares, and not for the counts.", "The d shell of Sr is wide enough to take in part of the neighbours' states, so its weight at the Fermi level can be too high.", "These states are calculated without spin–orbit coupling, which would split Au 5d."], "caution": "Some of these results are doubtful; see the notes after them.", "structure": {"cell": {"a": 8.865, "b": 4.379, "c": 7.896}, "sites": [["Sr", "2e", 0.25, 0, 0.4027], ["Mg", "2a", 0, 0, 0], ["Mg", "2f", 0.25, 0.5, 0.0429], ["Mg", "4j", 0.0662, 0.5, 0.7087], ["Au", "2e", 0.25, 0, 0.8066]], "relaxed_in": "r²SCAN", "starting_structure": "a calculated one from the Alexandria database"}, "values": {"filled_shells": {"Au 5d": {"electrons_per_atom": 9.8, "centre_eV": -5.21, "lower_mark_eV": -5.5, "upper_mark_eV": -4.8}}, "states_at_the_fermi_level_per_eV_per_atom": 0.44, "mean_states_per_eV_per_atom_in_ranges_from_the_fermi_level": {"−1.5 to 0 eV": 0.45, "−0.3 to 0 eV": 0.49, "0 to 0.3 eV": 0.47, "0 to 1.5 eV": 0.4}, "shares_at_the_fermi_level_percent": {"Sr 4d": 32, "Au 5d": 1, "the rest": 66}, "states_at_the_fermi_level_per_eV_per_atom_of_its_element": {"Sr 4d": 0.86, "Au 5d": 0.038}}, "ground_state": {"method": "r²SCAN", "program": "our DFT code", "energy_above_hull_meV_per_atom": 11, "magnetic_order": "none"}, "notes_on_the_results": {"notes": ["Within 1.5 eV of the Fermi level the density of states, per eV and atom and averaged over about 0.1 eV, is highest (0.54) at −0.30 eV. Within 1.5 eV of the Fermi level it is lowest (0.30) at +1.00 eV.", "The rest of the states lies in shells that aren't named, such as most elements' outer s, or in no orbital, as between the atoms. At the Fermi level it is so large that the named shells are a poor description. Most metals' empty p shells aren't projected on, so their neighbours' counts and shares take in part of that weight."]}, "run_times": {"this_property": ["Our DFT code, r²SCAN single point with density of states, 2 runs (12 atoms, 160 k-points, 1,080-point k-mesh for the density of states): 31 to 33 s each on 16 vCPUs (AMD EPYC).", "Of these, the runs added for the analysis of the shells (methods run: r²SCAN) used 8.3 vCPU-minutes.", "Of these, the runs added for the analysis of the Fermi level (methods run: r²SCAN) used 8.8 vCPU-minutes.", "A calculation may also rest on runs that weren't added for it."]}}